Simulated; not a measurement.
{"formula": "Y0.25Ca1.75Ru2O7", "space_group": "Fd-3m", "property": "random alloy", "of": {"alloy": "(Y1-xCax)2Ru2O7", "x": 0.875}, "method": {"name": "r²SCAN on a special quasirandom cell of 88 atoms, at 0 K and without the entropy of mixing", "program": "The DFT code, and icet 4.0 for the arrangement", "known_error": "We have no test on such alloys, and in our tests on eight alloys of two metals, the mixing energy missed the measured or fitted one by 17 meV per atom on average, and by 48 in Cu–Au."}, "notes": ["In our tests two codes' mixing energies differed by up to 1.3 meV per atom, which here would be 0.07 eV in the interaction parameter.", "In our tests on metals, r²SCAN made strong magnets' moments 14% too large on average, and gave moments to many that have no magnetic order, which can also shift a mixing energy.", "Without a U, r²SCAN's gap in a compound with moments on an open d shell can be several times too narrow, or missing.", "Spin–orbit coupling is left out, though it is strong on Ru, and can change or remove the moments, and with them the order and any gap.", "The cell holds only 2 Y atoms, so it is a rough stand-in for a random alloy.", "The distances are means over each shared site's 2 nearest atoms.", "The formation energy is relative to fcc Ca, hcp Y (ferromagnetic in r²SCAN, unlike the real metal; the moments lower that metal by about 40 meV per Y atom), hcp Ru and O₂ molecules."], "values": {"mixing_energy_meV_per_atom": -13.0, "interaction_parameter_eV_per_shared_site": -0.654, "formation_energy_eV_per_atom": -2.047, "net_spin_moment_μB_per_atom": 0.0, "mean_sizes_of_spin_moments_in_atomic_spheres_μB": {"Ru": 1.35, "O": 0.06}, "density_g_per_cm3": 5.1, "volume_Å3_per_atom": 12.03, "volume_above_vegards_law_percent": 0.0, "mean_nearest_neighbour_distances_Å": {"Y–O": 2.16, "Ca–O": 2.21}}, "structure": {"origin_choice": 2, "cell": {"a": 10.191}, "sites": [[{"Y": 0.125, "Ca": 0.875}, "16c", 0, 0, 0], ["Ru", "16d", 0.5, 0.5, 0.5], ["O", "8a", 0.125, 0.125, 0.125], ["O", "48f", 0.4294, 0.125, 0.125]], "relaxed_in": "r²SCAN", "starting_structure": "one between the relaxed Y2Ru2O7 and Ca2Ru2O7, both begun in the structure of Y2Ru2O7, which is a calculated one from the Materials Project"}, "ground_state": {"method": "r²SCAN", "program": "dft", "energy_above_hull_meV_per_atom": 0}, "notes_on_the_results": {"notes": ["The cell has no gap in r²SCAN, so HSE06 wasn't run.", "Among measured and predicted phases the hull is of Ca2Ru2O7 (Ima2) and Y2Ru2O7 (Fd-3m), and lies 8 meV per atom below the end members in this structure, from which the mixing energy is taken. The alloy lies below that hull.", "The mixing energy takes the end members on the cell's own k-points, and would be −13.0 meV per atom with them on their usual meshes. In our tests on small cells of metals, the k-points left errors of up to 4 meV per atom in the mixing energy.", "The cell's spins were started in the antiferromagnetic order that was found for Ca2Ru2O7. No other start was tried, so a lower state may exist, and a real alloy's spins may be disordered. The mixing energy is taken from each end member's own lowest state, which for Y2Ru2O7 is antiferromagnetic.", "The structure is the supercell's average, in Y2Ru2O7's symmetry, and the atoms lie up to 0.11 Å from its sites. A learned potential took the relaxation's first steps, and DFT finished it."]}, "run_times": {"this_property": ["r²SCAN single point, 4 runs (22 atoms): from 7 s (5×5×5 k-mesh, light settings) to 12 s (128 k-points, spin-polarised, light settings) on 4 vCPUs (AMD EPYC), summing to 41 s.", "r²SCAN single point, 10 runs (spin-polarised): from 8 s (22 atoms, 5×5×5 k-mesh, light settings) to 45 s (44 atoms, 245 k-points) on 16 vCPUs (AMD EPYC), summing to 3.9 min.", "r²SCAN relaxation, 3 runs (spin-polarised): from 15 s (22 atoms, 6×6×6 k-mesh, 5 steps) to 91 s (44 atoms, 72 k-points, 6 steps) on 16 vCPUs (AMD EPYC), summing to 2.3 min.", "r²SCAN single point with band energies, 2 runs (44 atoms, 72 k-points, spin-polarised): 43 s (bands at 8 k-points) and 76 s (bands at 48 k-points) on 16 vCPUs (AMD EPYC).", "The learned potential PET-MAD, first guess at the structure, which DFT may not use (22 atoms): 11 s on 4 vCPUs (Intel Xeon).", "r²SCAN single point, 5 runs (22 atoms): from 9 s (5×5×5 k-mesh, light settings) to 17 s (5×5×5 k-mesh, spin-polarised, light settings) on 4 vCPUs (AMD EPYC), summing to 63 s.", "r²SCAN single point, 13 runs (spin-polarised): from 9 s (22 atoms, 5×5×5 k-mesh, light settings) to 9.2 min (88 atoms, 100 k-points) on 16 vCPUs, summing to 21 min.", "r²SCAN relaxation, 5 runs (spin-polarised): from 12 s (22 atoms, 4×4×4 k-mesh, 5 steps) to 6.1 min (88 atoms, 3×3×3 k-mesh, 6 steps) on 16 vCPUs (AMD EPYC), summing to 9.0 min.", "r²SCAN single point with band energies, 3 runs (44 atoms, 72 k-points, spin-polarised): from 39 s (bands at 7 k-points) to 97 s (bands at 49 k-points) on 16 vCPUs (AMD EPYC), summing to 3.7 min.", "The learned potential PET-OMat, relaxations of the shaken end members, with the choice of their supercell (88 atoms): 31 s on 4 vCPUs (Intel Xeon).", "icet and the learned potential PET-OMat, search for a special quasirandom structure, and its relaxation to start DFT from (88 atoms): 27 s on 4 vCPUs (Intel Xeon).", "Together these used 11 vCPU-hours.", "Its runs, timed or not, include those on its pure end members."]}}